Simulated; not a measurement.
{"formula": "BaBPO5", "space_group": "P3_221", "property": "lattice thermal conductivity", "of": {"temperature_K": 300}, "method": {"name": "the phonons' Boltzmann equation with three-phonon, four-phonon and isotope scattering, and wave-like tunnelling between branches, on forces from r²SCAN", "program": "The DFT code, phono3py 4.13 and FourPhonon 1.3, with our own scripts for the force constants", "known_error": "In our test of r²SCAN near 300 K on 44 crystals that are bonded in three dimensions, it lay typically 13% above single crystals' measured values and 50% above polycrystals', and one in ten was off by a factor of 2."}, "notes": ["The conductivity is a mean over directions, for the perfect lattice as it is at 0 K, whether or not that survives to this temperature.", "The force constants were fitted to the forces in 58 randomly displaced supercells, with Born charges found by perturbation theory with r²SCAN.", "The strongest bonds set the cubic forces' share, which says little of a loosely held atom.", "The carriers' medians are weighted by the heat that each mode carries, and that of the free path needn't be the product of the other two. These medians follow whichever modes still carry the heat, so more scattering can raise them.", "The carriers' speed along a direction is only its part that way, and the figures that name no direction are of the mean.", "Branches are counted from the lowest at each wavevector.", "The phonons' mesh has 343 wavevectors, and a listed mode's share of the heat is that of all its equivalent wavevectors together. The modes nearest Γ also stand for the longer waves that the mesh misses, so their shares, and those of the lowest frequencies, depend on the mesh.", "Tunnelling between branches is in the conductivity, and is left out of the shares of the heat and of the medians.", "The grains' walls are taken to scatter every phonon. The values by axis within one grain have the bulk crystal's tunnelling.", "An element's sites are numbered in the order in which the structure lists them.", "Wavevectors q are in the reciprocal axes of the conventional cell.", "The remaining notes are on the crystal's structure and ground state.", "The gap in r²SCAN is typically 20 to 30% too narrow, by our tests."], "values": {"conductivity_W_per_m_K": 2.6, "conductivity_by_axis_W_per_m_K": {"a": 1.6, "b": 1.6, "c": 4.7}, "isotopically_pure_conductivity_W_per_m_K": 2.7, "conductivity_in_100_nm_grains_W_per_m_K": 2.1, "conductivity_by_axis_within_one_100_nm_grain_W_per_m_K": {"a": 1.1, "b": 1.1, "c": 4.0}, "frequency_below_which_heat_is_carried_in_100_nm_grains_cm-1": {"50%": 76, "90%": 611}, "percent_of_heat_by_the_lowest_three_branches_in_100_nm_grains": 50, "lattice_thermal_diffusivity_mm2_per_s": 1.3, "isochoric_heat_capacity_MJ_per_m3_K": 1.99, "heat_carriers": {"median_free_path_nm": 13, "median_speed_km_per_s": 2.9, "median_lifetime_ps": 5.0, "percent_of_heat_capacity_that_carries_half_the_heat": 1.1}, "heat_carriers_along_the_best_direction": {"median_speed_km_per_s": 2.6, "median_lifetime_ps": 1.8, "percent_of_heat_capacity_that_carries_half_the_heat": 2.1}, "heat_carriers_along_the_worst_direction": {"median_speed_km_per_s": 2.1, "median_lifetime_ps": 9.3, "percent_of_heat_capacity_that_carries_half_the_heat": 0.17}, "frequency_below_which_heat_is_carried_cm-1": {"50%": 59, "90%": 582}, "percent_of_heat_by_frequency_cm-1": {"0 to 100": 64, "100 to 200": 7, "200 to 300": 7, "300 to 400": 1, "400 to 500": 7, "500 to 600": 4, "600 to 700": 6, "over 700": 4}, "percent_of_heat_by_branch": {"1": 22, "2": 20, "3": 18, "4": 1, "5": 1, "6": 1, "7 to 72": 37}, "modes_that_carry_the_most_heat": [{"branch": 1, "at": "q = (1/7, 0, 0)", "equivalent_wavevectors": 6, "frequency_cm-1": 21, "speed_km_per_s": 2.6, "lifetime_ps": 50, "percent_of_heat": 6.6}, {"branch": 3, "at": "q = (1/7, 0, 0)", "equivalent_wavevectors": 6, "frequency_cm-1": 44, "speed_km_per_s": 5.2, "lifetime_ps": 12, "percent_of_heat": 5.9}, {"branch": 3, "at": "q = (0, 1/7, 1/7)", "equivalent_wavevectors": 6, "frequency_cm-1": 59, "speed_km_per_s": 5.3, "lifetime_ps": 8.7, "percent_of_heat": 3.8}, {"branch": 2, "at": "q = (1/7, 0, 0)", "equivalent_wavevectors": 6, "frequency_cm-1": 25, "speed_km_per_s": 3.1, "lifetime_ps": 20, "percent_of_heat": 3.5}, {"branch": 3, "at": "q = (1/7, 0, 1/7)", "equivalent_wavevectors": 6, "frequency_cm-1": 56, "speed_km_per_s": 5.0, "lifetime_ps": 8.4, "percent_of_heat": 3.3}, {"branch": 1, "at": "q = (0, 0, 1/7)", "equivalent_wavevectors": 2, "frequency_cm-1": 18, "speed_km_per_s": 3.1, "lifetime_ps": 53, "percent_of_heat": 3.2}, {"branch": 2, "at": "q = (0, 0, 1/7)", "equivalent_wavevectors": 2, "frequency_cm-1": 20, "speed_km_per_s": 2.6, "lifetime_ps": 64, "percent_of_heat": 2.5}, {"branch": 3, "at": "q = (0, 0, 1/7)", "equivalent_wavevectors": 2, "frequency_cm-1": 47, "speed_km_per_s": 6.0, "lifetime_ps": 9.2, "percent_of_heat": 2.0}], "heat_capacity_weighted_anharmonic_linewidth_percent_of_frequency": 2.2, "cubic_forces_at_classical_thermal_displacements_percent_of_harmonic": 13, "four_phonon_percent_of_heat_carrying_phonons_scattering": 15, "tunnelling_percent_of_conductivity": 13}, "structure": {"cell": {"a": 7.136, "c": 6.996}, "sites": [["Ba", "3a", 0.3939, 0, "2/3"], ["B", "3a", 0.9069, 0, "2/3"], ["P", "3b", 0.3891, 0, "1/6"], ["O", "3b", 0.9596, 0, "1/6"], ["O", "6c", 0.1391, 0.3216, 0.9633], ["O", "6c", 0.1433, 0.5702, 0.7006]], "relaxed_in": "r²SCAN", "starting_structure": "a measured one from the Crystallography Open Database"}, "ground_state": {"method": "r²SCAN", "program": "dft", "energy_above_hull_meV_per_atom": 0, "magnetic_order": "none"}, "notes_on_the_results": {"notes": ["The conductivity would be 19% higher without four-phonon scattering, and unchanged in the relaxation-time approximation.", "Our own correction for the longest sound waves, which phono3py's mesh samples poorly, gives 13% of the conductivity.", "Tunnelling isn't calculated again for the mean values without four-phonon scattering, with one isotope of each element and in grains, but is held at 0.34 W/(m K).", "By the fitted force constants, the lowest optical mode at Γ is 85 cm⁻¹, with 66% of its kinetic energy on Ba and 30% on O (20% on O3); and the lowest mode of the waves that double the cell, at M, is 50 cm⁻¹, moving the atoms mostly along c, with 52% of its kinetic energy on Ba and 34% on O (14% on O2 and 13% on O3).", "A separate calculation of its harmonic spectrum, by frozen waves, found no imaginary mode at its own wavevectors."]}, "run_times": {"this_property": ["Drawing of randomly displaced supercells: 2 s on 4 vCPUs (AMD EPYC).", "r²SCAN single point, 56 runs: from 7 s (72 atoms, 4 k-points) to 31 s (120 atoms, 2×2×2 k-mesh) on 16 vCPUs, summing to 12 min.", "r²SCAN single point, 6 runs (2 k-points): from 10 s (72 atoms) to 15 s (96 atoms) on 4 vCPUs (AMD EPYC), summing to 78 s.", "r²SCAN DFPT permittivity and Born charges with their ground state (24 atoms, 48 k-points, further k-points of its own for the field's response): 18 s on 16 vCPUs (AMD EPYC).", "phono3py and FourPhonon, phonon Boltzmann transport with three-phonon scattering and randomly sampled four-phonon processes, after a fit of force constants to given forces (24 atoms, 343 three-phonon q-points): 6.0 min on 16 vCPUs (AMD EPYC).", "Together these used 5.1 vCPU-hours."]}}